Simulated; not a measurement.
{"formula": "Mn2CoGe", "space_group": "Imm2", "property": "lattice thermal conductivity", "of": {"temperature_K": 300}, "method": {"name": "the phonons' Boltzmann equation with three-phonon, four-phonon and isotope scattering but none by electrons or spins, and wave-like tunnelling between branches, on forces from r²SCAN", "program": "The DFT code, phono3py 4.13 and FourPhonon 1.3, with our own scripts for the force constants", "known_error": "In our test on six metals, against the lattice's part in published calculations that have the electrons' scattering, three came within 15% and three were about 2 to 4 times too high, and four carbides and nitrides that we checked for their high values were 4 to 9 times too high."}, "notes": ["The crystal is taken as perfectly ordered, and any mixing of its elements on one kind of site, as in a solid solution, would usually lower the conductivity, and greatly if their masses differ widely.", "The conductivity is a mean over directions, for the perfect lattice as it is at 0 K, whether or not that survives to this temperature.", "The force constants were fitted to the forces in 140 randomly displaced supercells, without the long-range forces of Born charges, which need a gap.", "The forces are those of the antiferromagnetic state that was calculated, at 0 K. Heat that the spins carry is left out, and so is their scattering of phonons. That scattering would lower the lattice's part, above all where the spins are disordered.", "In r²SCAN the crystal has no gap, or one of under 0.1 eV. Heat that electrons carry, which is most of a good metal's, is left out, and so is their scattering of phonons. In our test, InAs, InSb and black phosphorus, whose calculated gaps are under 0.1 eV, came within 13% of their measured conductivities. Cu, TiC and θ-TaN came within 15% of the lattice's part in published calculations that have that scattering, but W was 4 times as high. Al was about 2 to 3.5 times as high as published even without it. TiN, HfN, TaC and NbC, which were checked for their high values, were 4 to 9 times as high as published lattice parts.", "The strongest bonds set the cubic forces' share, which says little of a loosely held atom.", "The carriers' medians are weighted by the heat that each mode carries, and that of the free path needn't be the product of the other two. These medians follow whichever modes still carry the heat, so more scattering can raise them.", "Branches are counted from the lowest at each wavevector.", "The phonons' mesh has 3,570 wavevectors, and a listed mode's share of the heat is that of all its equivalent wavevectors together. The modes nearest Γ also stand for the longer waves that the mesh misses, so their shares, and those of the lowest frequencies, depend on the mesh.", "Tunnelling between branches is in the conductivity, and is left out of the shares of the heat and of the medians. Tunnelling isn't calculated again for any figure in grains, with one isotope or without four-phonon scattering.", "The grains' walls are taken to scatter every phonon.", "The heat capacity and the diffusivity too are the vibrations' alone.", "The supercells' electrons are smeared by 0.2 eV, which weakens any anomaly that comes from the Fermi surface.", "Wavevectors q are in the reciprocal axes of the conventional cell.", "The remaining notes are on the crystal's structure and ground state.", "r²SCAN puts the magnetic metals Cr, Fe and Co too low in energy beside many of their compounds, so one that has been made can seem unstable, most of all where that element is among its competing phases.", "r²SCAN can give a metal moments that are too large, or that the real one lacks, and can choose the wrong order.", "r²SCAN's large moments on Mn made several metals' volumes over 5% too large in our tests."], "caution": "The crystal's structure or ground state is in some doubt; see the notes after the results.", "structure": {"cell": {"a": 3.331, "b": 3.972, "c": 7.922}, "sites": [["Mn", "2a", 0, 0, 0], ["Mn", "2b", 0, 0.5, 0.2505], ["Co", "2a", 0, 0, 0.5023], ["Ge", "2b", 0, 0.5, 0.7566]], "relaxed_in": "r²SCAN", "starting_structure": "a calculated one from the Materials Project"}, "values": {"conductivity_W_per_m_K": 6.4, "conductivity_by_axis_W_per_m_K": {"a": 7.1, "b": 6.9, "c": 5.3}, "isotopically_pure_conductivity_W_per_m_K": 6.5, "conductivity_in_100_nm_grains_W_per_m_K": 5.6, "lattice_thermal_diffusivity_mm2_per_s": 2.2, "isochoric_heat_capacity_MJ_per_m3_K": 2.96, "heat_carriers": {"median_free_path_nm": 7.5, "median_speed_km_per_s": 2.7, "median_lifetime_ps": 2.8, "percent_of_heat_capacity_that_carries_half_the_heat": 5.1}, "frequency_below_which_heat_is_carried_cm-1": {"50%": 99, "90%": 199}, "percent_of_heat_by_frequency_cm-1": {"0 to 25": 5, "25 to 50": 14, "50 to 75": 16, "75 to 100": 16, "100 to 125": 14, "125 to 150": 10, "150 to 175": 9, "175 to 200": 7, "200 to 225": 5, "over 225": 4}, "percent_of_heat_by_branch": {"1": 23, "2": 22, "3": 26, "4": 4, "5": 5, "6": 4, "7 to 12": 15}, "modes_that_carry_the_most_heat": [{"branch": 3, "at": "q = (0, 0, 1/7)", "equivalent_wavevectors": 2, "frequency_cm-1": 30, "speed_km_per_s": 5.0, "lifetime_ps": 35, "percent_of_heat": 1.2}, {"branch": 3, "at": "q = (0, 1/15, 1/7)", "equivalent_wavevectors": 4, "frequency_cm-1": 38, "speed_km_per_s": 4.5, "lifetime_ps": 22, "percent_of_heat": 1.1}, {"branch": 3, "at": "q = (0, 1/15, 0)", "equivalent_wavevectors": 2, "frequency_cm-1": 29, "speed_km_per_s": 5.1, "lifetime_ps": 31, "percent_of_heat": 1.1}, {"branch": 3, "at": "q = (1/17, 1/15, 1/7)", "equivalent_wavevectors": 8, "frequency_cm-1": 54, "speed_km_per_s": 5.3, "lifetime_ps": 8.5, "percent_of_heat": 1.0}, {"branch": 3, "at": "q = (1/17, 1/15, 0)", "equivalent_wavevectors": 4, "frequency_cm-1": 46, "speed_km_per_s": 5.6, "lifetime_ps": 13, "percent_of_heat": 1.0}, {"branch": 3, "at": "q = (1/17, 0, 0)", "equivalent_wavevectors": 2, "frequency_cm-1": 25, "speed_km_per_s": 4.2, "lifetime_ps": 35, "percent_of_heat": 0.9}, {"branch": 1, "at": "q = (0, 1/15, 1/7)", "equivalent_wavevectors": 4, "frequency_cm-1": 27, "speed_km_per_s": 3.3, "lifetime_ps": 25, "percent_of_heat": 0.6}, {"branch": 2, "at": "q = (1/17, 1/15, 1/7)", "equivalent_wavevectors": 8, "frequency_cm-1": 34, "speed_km_per_s": 3.3, "lifetime_ps": 14, "percent_of_heat": 0.6}], "heat_capacity_weighted_anharmonic_linewidth_percent_of_frequency": 1.7, "cubic_forces_at_classical_thermal_displacements_percent_of_harmonic": 16, "four_phonon_percent_of_heat_carrying_phonons_scattering": 6, "tunnelling_percent_of_conductivity": 4}, "ground_state": {"method": "r²SCAN", "program": "dft", "energy_above_hull_meV_per_atom": 92, "magnetic_order": "antiferromagnetic"}, "notes_on_the_results": {"notes": ["The conductivity would be 7% higher without four-phonon scattering, and 4% lower in the relaxation-time approximation.", "Our own correction for the longest sound waves, which phono3py's mesh samples poorly, gives 5% of the conductivity.", "A separate calculation of its harmonic spectrum, by frozen waves, found no imaginary mode at its own wavevectors.", "The remaining notes are on the crystal's structure and ground state.", "The crystal's relaxation began in space group F-43m with 4 atoms in the primitive cell, and didn't keep that symmetry.", "Against the structure on which the magnetic orders were first compared, the lowest one's relaxation strains the crystal by up to 28.0%."]}, "run_times": {"this_property": ["Drawing of randomly displaced supercells: 2 s on 4 vCPUs (AMD EPYC).", "r²SCAN single point, 144 runs (spin-polarised): from 23 s (24 atoms, 60 k-points) to 2.7 min (40 atoms, 80 k-points) on 16 vCPUs, summing to 2.3 h.", "phono3py and FourPhonon, phonon Boltzmann transport with three-phonon scattering and randomly sampled four-phonon processes, after a fit of force constants to given forces (4 atoms, 3,570 three-phonon q-points): 6.9 min on 16 vCPUs (AMD EPYC).", "Together these used 39 vCPU-hours."]}}